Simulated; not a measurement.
{"formula": "CsAmNb2O7", "space_group": "Pmc2_1", "property": "refractive index and optical absorption", "method": {"name": "r²SCAN by independent particles, moved to HSE06's gap, without excitons, local fields, phonons or spin–orbit coupling", "program": "dft", "known_error": "We have no test on magnets, and in our tests on 54 other crystals with direct gaps over 1.2 eV, it missed the refractive index measured below the gap by 3% on average."}, "notes": ["Spin–orbit coupling, which is left out, splits a partly filled f shell, and may change the gap and this spectrum markedly.", "The onsets share the error of HSE06's gap. We have no test on such magnets, and in our tests on four magnetic dioxides of actinides HSE06 missed the measured gap by 0.3 eV on average.", "Coordinates of k are in the reciprocal axes of the conventional cell.", "The remaining notes are on the crystal's structure and ground state.", "Nearly all the compounds of Am from which the hull is built are copies of like elements' compounds, so a missing competing phase is likelier than usual.", "A partly filled 5f shell has several states in r²SCAN, and a calculation can end in one that is up to 0.1 eV per atom above the lowest, with another gap and another ranking of the magnetic orders. In our tests against measurement, r²SCAN bound trivalent americium too weakly, by about 0.8 eV for each Am atom, and tetravalent by 0.4. So it can make americium divalent where it really isn't.", "The ground state's moments on americium are the spins alone, without the orbital moments that spin–orbit coupling brings. In trivalent americium, the usual kind, the orbital moment cancels the spin, so americium may really have no moment.", "r²SCAN puts the filled 5f levels of americium too high and the empty ones too low, so the real gap may be much wider than r²SCAN's, as it was by 1.5 to 2 eV in our tests of three dioxides.", "r²SCAN can choose the wrong magnetic order, or give one to a crystal that really has none."], "caution": "Some of these results are doubtful; see the notes after them.", "values": {"refractive_index_at_long_wavelengths": 2.03, "electronic_permittivity": 4.14, "refractive_index_at_589_nm": 2.1, "refractive_index_at_589_nm_by_polarisation": {"along a": 2.08, "along b": 2.13, "along c": 2.1}, "birefringence_at_long_wavelengths": 0.028, "birefringence_at_589_nm": 0.05, "abbe_number": null, "onset_of_direct_absorption_at_1_per_μm_eV": 2.7, "onset_above_band_gap_eV": 0.0, "onset_of_direct_absorption_at_10_per_μm_eV": 2.77, "direct_absorption_at_589_nm_per_μm": 0, "efficiency_of_an_ideal_solar_cell_0.5_μm_thick_by_direct_absorption_percent": 8.0}, "structure": {"cell": {"a": 11.345, "b": 5.426, "c": 5.457}, "sites": [["Cs", "2a", 0, 0.2391, 0], ["Am", "2b", 0.5, 0.2451, 0.0222], ["Nb", "4c", 0.2985, 0.2495, 0.4881], ["O", "2b", 0.5, 0.1778, 0.4602], ["O", "4c", 0.1445, 0.2936, 0.4963], ["O", "4c", 0.312, 0.058, 0.1698], ["O", "4c", 0.3536, 0.4614, 0.7645]], "relaxed_in": "r²SCAN", "starting_structure": "a guess, made by putting other elements into another crystal's structure, with its cell estimated from like compounds, by learned potentials and a fit to DFT's volumes"}, "ground_state": {"method": "r²SCAN", "program": "dft", "energy_above_hull_meV_per_atom": 15, "magnetic_order": "ferromagnetic", "kind_of_order_is_decided_in_this_method": false}, "notes_on_the_results": {"notes": ["Every transition is moved up by 1.97 eV, which makes the least direct gap 2.70 eV, as in HSE06. That is also its band gap.", "The transition across r²SCAN's least direct gap, at a point near k = (0.04, 0.17, 0.1), is weak: its Kane energy 2|p|²/m is 0.02 eV, as a mean over polarisations (0.00 along a, 0.02 along b and 0.03 along c). No transition at that point up to 3.0 eV higher has a mean Kane energy of 1 eV. But absorption is strong just above that gap, so the transition across the least direct gap doesn't describe the edge.", "Some polarisation reaches 1 per μm at 2.70 eV, and at 4.04 eV all of them do, a spread of 1.34 eV. By axis, it is first reached at 4.04 eV along a, 2.70 eV along b and 2.70 eV along c. In between, the strongest absorption falls back to 1.1 per μm, at 3.88 eV.", "Up to 10 eV, the mean ε₂, smoothed by 0.1 eV, has peaks of 1.1 at 2.8 eV, 0.33 at 3.5 eV and 6.7 at 8.3 eV.", "The mean index rises by 0.1163 from 656 to 486 nm, for an Abbe number of 9.5, which doesn't count, since the crystal absorbs at or near those wavelengths.", "Sunlight (AM1.5G) offers 4.0 mA/cm² above the band gap of 2.70 eV, of which a film 500 nm thick on a mirror, with no reflection at its front, absorbs 3.6. With only the radiative loss of a perfect absorber with that gap, a film's efficiency would be 8.0%. That is as uncertain as the absorption near the edge.", "The shift exceeds the gap that it corrects, so the strength of the absorption near the edge is uncertain. Where that absorption is strong, the index is uncertain too, even at long wavelengths. In a magnet one shift for all transitions is crude, and those within an ion's own shell, which colour many such crystals, are missing. With Am, spin–orbit coupling could lower the edge by anything from almost nothing to about 1.2 eV, and no value from this spectrum is corrected for that. If p, d or f levels of Am form a band edge, spin–orbit coupling mixes them, which can brighten a weak or forbidden transition, though not one that parity forbids, and can shrink the spread between polarisations. r²SCAN misplaces the f levels of Am, so the transitions from or to them are unreliable.", "The remaining notes are on the crystal's structure and ground state.", "The magnetic order is undecided, since the lowest states are too close to rank with confidence."]}, "run_times": {"this_property": ["HSE06 single point with band energies, 2 runs (22 atoms, 24 k-points, bands at 5 k-points, spin-polarised): 5.1 to 8.5 min each on 16 vCPUs (Intel Xeon).", "PBEsol+U single point, 2 runs (22 atoms, 8 k-points, spin-polarised): 27 to 29 s each on 4 vCPUs (Intel Xeon).", "PBEsol+U search for the lowest filling of the orbitals (22 atoms, 8 k-points, spin-polarised, light settings): 85 s on 4 vCPUs (Intel Xeon).", "r²SCAN single point with independent-particle optics, 2 runs (22 atoms, 128 k-points, spin-polarised): 1.7 min (1 k-point for the optics, 73 empty bands) and 15 min (114 empty bands, k·p interpolation between the k-points) on 16 vCPUs (Intel Xeon).", "Together these used 8.4 vCPU-hours."]}}